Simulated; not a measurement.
{"formula": "K4HBrCl2", "space_group": "P2/m", "property": "band gap", "method": {"name": "HSE06, without phonons or spin–orbit coupling, but for the values that name the coupling", "program": "dft"}, "notes": ["Coordinates of k are in the reciprocal axes of the conventional cell."], "structure": {"cell": {"a": 7.627, "b": 4.404, "c": 7.642, "beta": 109.4}, "sites": [["K", "2m", 0.2518, 0, 0.7649], ["K", "2n", 0.2435, 0.5, 0.2356], ["H", "1a", 0, 0, 0], ["Br", "1f", 0, 0.5, 0.5], ["Cl", "1e", 0.5, 0.5, 0], ["Cl", "1g", 0.5, 0, 0.5]], "relaxed_in": "r²SCAN+rVV10", "starting_structure": "a calculated one from the Alexandria database"}, "values": {"band_gap_eV": 4.91, "gap_type": "indirect", "valence_top_at": "zone-boundary point k = (0, 0.5, 0)", "conduction_bottom_at": "zone-boundary point k = (0.5, 0, 0)", "least_direct_gap_eV": 5.09, "least_direct_gap_at": "zone-boundary point k = (0, 0.5, 0)", "band_gap_with_spin_orbit_eV": 4.91}, "ground_state": {"method": "r²SCAN+rVV10", "program": "dft", "energy_above_hull_meV_per_atom": 27, "band_gap_eV": 4.27, "magnetic_order": "none"}, "notes_on_the_results": {"notes": ["Spin–orbit coupling doesn't change the gap in r²SCAN on this structure, and so is taken not to change HSE06's."], "on_the_method": {"known_error": "In our tests on ten ionic halides to which it gave 4 to 6 eV, HSE06 was 1.1 to 2.6 eV narrower than the measured band gap."}}, "run_times": {"this_property": ["HSE06 single point with band energies (8 atoms, 30 k-points, bands at 8 k-points): 16 s on 16 vCPUs (Intel Xeon).", "r²SCAN single point, 2 runs (8 atoms): 8 s (36 k-points) and 23 s (144 k-points) on 4 vCPUs (Intel Xeon).", "r²SCAN single point with band energies, 2 runs (8 atoms, 36 k-points): 9 s (bands at 35 k-points) and 19 s (bands at 109 k-points) on 4 vCPUs (Intel Xeon).", "r²SCAN+SOC single point with band energies (8 atoms, 36 k-points, with a search for the band edges over many further k-points): 8 s on 16 vCPUs (Intel Xeon).", "Together these used 10 vCPU-minutes.", "Of these, the runs added for a study of the band edges with spin–orbit coupling (methods run: r²SCAN, r²SCAN+SOC) used 6.1 vCPU-minutes.", "A calculation may also rest on runs that weren't added for it."]}}